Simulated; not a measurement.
{"formula": "V4O7F5", "space_group": "P1", "property": "orbital make-up of the electronic states", "method": {"name": "r²SCAN+U (U = 1 eV on V), with Löwdin's projections of the states", "program": "our DFT code", "known_error": "In our tests on eleven compounds of Cr to Ni, VASP's U, which acts on other orbitals than our DFT code's, gave the d states 1 to 9 points more of the valence edge, in one made the lowest empty state another band's, and moved the d states' centre up by up to 0.4 eV and the anion's p down by up to 0.6 in the five where those were compared, while another choice of orbitals often changes a share by 10 to 60% of itself."}, "notes": ["Our DFT code projects the states on free atoms' orbitals, made orthogonal by Löwdin's method, and our own script averages over energy, so counts and shares are approximate.", "A shell's centre is the mean energy of the middle 80% of its filled states, over all its element's atoms, and its marks are the means around their 10% and 90% points. Its count includes its share of the bonds, so a formally empty shell has one too.", "What a shell has below the lowest energy that is counted, as in the 2s bands of N, O and F, is left out, so its count can be short.", "Energies are from the valence-band top, and states are counted down to −12 eV. A shell may have gaps between its marks, so its centre is a mean and needn't be a level. Weight in a distant band can pull a mark far out, and the centre too.", "The U lowers the filled states of the shell that it acts on and raises the empty ones, so these figures depend on its size.", "The shares of the highest filled and the lowest empty state are means over any states that are degenerate with them. Those within 0.3 eV can differ, since a flatter band nearby can outweigh that state.", "The rest of the states lies in shells that aren't named, such as most elements' outer s, or in no orbital, as between the atoms. Most metals' empty p shells aren't projected on, so their neighbours' counts and shares take in part of that weight.", "The remaining notes are on the crystal's structure and ground state.", "r²SCAN+U can choose the wrong magnetic order, or give one to a crystal that really has none.", "A U can give moments to a compound with one d electron that really has none, as it does the metal SrVO₃, and VO₂, whose ions really pair."], "caution": "The crystal's structure or ground state is in some doubt; see the notes after the results.", "values": {"filled_shells": {"V 3d": {"electrons_per_atom": 2.8, "centre_eV": -4.6, "lower_mark_eV": -6.4, "upper_mark_eV": -1.6}, "O 2p": {"electrons_per_atom": 4.6, "centre_eV": -3.67, "lower_mark_eV": -5.7, "upper_mark_eV": -1.8}, "F 2p": {"electrons_per_atom": 5.6, "centre_eV": -4.67, "lower_mark_eV": -6.6, "upper_mark_eV": -2.8}}, "shares_within_0.3_eV_of_the_valence_band_top_percent": {"V 3d": 80, "O 2p": 15, "F 2p": 4, "the rest": 1}, "shares_within_0.3_eV_of_the_conduction_band_bottom_percent": {"V 3d": 79, "O 2p": 13, "F 2p": 6, "the rest": 2}, "shares_of_the_highest_filled_state_percent": {"V 3d": 77, "O 2p": 17, "F 2p": 5, "the rest": 1}, "shares_of_the_lowest_empty_state_percent": {"V 3d": 80, "O 2p": 14, "F 2p": 5, "the rest": 2}}, "structure": {"cell": {"a": 5.171, "b": 5.237, "c": 8.94, "alpha": 73.81, "beta": 73.83, "gamma": 61.07}, "sites": [["V", "1a", 0, 0, 0], ["V", "1a", 0.1705, 0.2544, 0.2457], ["V", "1a", 0.4104, 0.4808, 0.5059], ["V", "1a", 0.7015, 0.6982, 0.7583], ["O", "1a", 0.0231, 0.578, 0.1436], ["O", "1a", 0.0482, 0.0552, 0.1835], ["O", "1a", 0.0695, 0.62, 0.6076], ["O", "1a", 0.358, 0.8264, 0.9271], ["O", "1a", 0.3758, 0.3618, 0.3641], ["O", "1a", 0.5649, 0.569, 0.6731], ["O", "1a", 0.9008, 0.3412, 0.9], ["F", "1a", 0.424, 0.8248, 0.3939], ["F", "1a", 0.5353, 0.1069, 0.6435], ["F", "1a", 0.5434, 0.1171, 0.1173], ["F", "1a", 0.8632, 0.8806, 0.8694], ["F", "1a", 0.8871, 0.3026, 0.4299]], "relaxed_in": "r²SCAN+U (U = 1 eV on V)", "starting_structure": "a calculated one from the Materials Project"}, "ground_state": {"method": "r²SCAN+U", "program": "our DFT code", "energy_above_hull_meV_per_atom": 7, "magnetic_order": "antiferromagnetic"}, "notes_on_the_results": {"notes": ["The remaining notes are on the crystal's structure and ground state.", "The electrons with a U may settle in several states, and this is the lowest that a search found in this cell."]}, "run_times": {"this_property": ["Our DFT code, r²SCAN+U single point with density of states (32 atoms, 45 k-points, 539-point k-mesh for the density of states, spin-polarised): 4.9 min on 16 vCPUs (AMD EPYC)."]}}